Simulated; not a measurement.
{"formula": "Cs4LaPm3Se8", "space_group": "R-3m", "property": "effective masses", "method": {"name": "r²SCAN+rVV10 without spin–orbit coupling or phonons, as the bare bands' conductivity masses, averaged over each edge's carriers at 300 K", "program": "Our DFT code and BoltzTraP2 26.3.1", "known_error": "We have no test with 4f electrons in the core, and in our tests against HSE06 with spin–orbit coupling, r²SCAN's mean masses were 8% off for the electrons of 12 semiconductors and 13% off for the holes of nine, which were mostly too light."}, "notes": ["A carrier's mass is the harmonic mean over directions.", "The distance to the next band is the least at one k-point, among the states within 0.1 eV of the edge.", "Real 4f levels, which are left out, can lie within the gap, and then take the place of a band edge.", "Spin–orbit coupling splits a degenerate valence top, and can make the holes' density-of-states mass lighter.", "The calculated cell is nearly 4 copies of a smaller one. That folds the bands, so the next band can be the same one, brought from another wavevector.", "The remaining notes are on the crystal's structure and ground state.", "Pm is calculated as trivalent, with its 4f electrons held in the core, so their moment and levels are left out. Its PAW file is pslibrary's, regenerated with an added f projector that was set by agreement with VASP.", "The gap in r²SCAN+rVV10 is usually too narrow, but the 4f levels that are left out, above all Pr's and Tb's, can really lie inside a wide gap, and make the real one narrower still."], "values": {"electron_mass_mₑ": 0.54, "electron_masses_by_direction_mₑ": {"in the ab plane": 0.51, "along c": 0.64}, "electron_density_of_states_mass_mₑ": 1.1, "effective_density_of_conduction_states_at_300_K_per_cm3": 2.8e+19, "distance_to_the_next_conduction_band_eV": 0.0, "hole_mass_mₑ": 0.85, "hole_masses_by_direction_mₑ": {"in the ab plane": 0.62, "along c": 3.5}, "hole_density_of_states_mass_mₑ": 1.7, "effective_density_of_valence_states_at_300_K_per_cm3": 5.4e+19, "distance_to_the_next_valence_band_eV": 0.0}, "structure": {"cell": {"a": 8.705, "c": 24.998}, "sites": [["Cs", "3a", 0, 0, 0], ["Cs", "9e", 0.5, 0, 0], ["La", "3b", 0, 0, 0.5], ["Pm", "9d", 0.5, 0, 0.5], ["Se", "6c", 0, 0, 0.2302], ["Se", "18h", 0.164, 0.836, 0.1027]], "relaxed_in": "r²SCAN+rVV10", "starting_structure": "a calculated one from the Alexandria database"}, "ground_state": {"method": "r²SCAN+rVV10", "program": "our DFT code", "energy_above_hull_meV_per_atom": 2, "magnetic_order_without_4f_moments": "none"}, "notes_on_the_results": {"notes": ["Two bands meet at the conduction bottom, to within 5 meV.", "Two bands meet at the valence top, to within 5 meV."]}, "run_times": {"this_property": ["Our DFT code, r²SCAN+rVV10 single point with band energies, 6 runs (16 atoms, 25 k-points): from 9 s (bands at 17 k-points) to 76 s (bands at 320 k-points) on 16 vCPUs (Intel Xeon), summing to 4.4 min.", "BoltzTraP2, band interpolation and Boltzmann transport (16 atoms, 9 bands, 544 irreducible k-points): 8 s on 4 vCPUs (Intel Xeon).", "Together these used 71 vCPU-minutes."]}}